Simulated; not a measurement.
{"material": "amorphous Fe₆₇Zr₁₅Si₁₂Cu₆", "nominal_atomic_percent": {"Cu": 6.0, "Fe": 67.0, "Si": 12.0, "Zr": 15.0}, "how_its_cells_were_made": "The learned potential PET-OMat-S 1.0 cooled 4 melts of about 100 atoms (starting temperature 1700 to 2000 K) at 19 to 22 K/ps, with its pressure corrected to DFT's, to 45% of their starting temperature, and then to 300 K in a few ps. VASP, in r²SCAN at one k-point, with collinear spin from a ferromagnetic start, then relaxed each glass's atoms and volume at 0 K. So fast a quench leaves more disorder than a real glass has, and the composition may really crystallise or unmix.", "cell": "Number 4 of 4. One cell's values scatter about the glass's.", "atoms_in_the_cell": {"Cu": 6, "Fe": 67, "Si": 12, "Zr": 15}, "structure": {"method": "A learned potential's quench, relaxed in r²SCAN by VASP.", "cubic_cell_side_angstrom": 11.073, "positions_angstrom": {"Cu": [[2.96, 5.54, 0.32], [0.9, 1.46, 9.47], [2.98, 2.22, 8.53], [6.86, 8.79, 4.19], [8.64, 2.64, 9.47], [9.38, 7.58, 7.77]], "Fe": [[10.58, 1.7, 2.47], [1.18, 0.82, 0.66], [8.62, 5.16, 4.33], [10.95, 2.9, 0.33], [7.94, 8.7, 9.5], [5.89, 4.82, 3.63], [9.79, 4.74, 8.41], [9.13, 3.43, 6.47], [5.59, 1.85, 9.37], [3.44, 6.69, 4.42], [2.93, 6.19, 8.83], [8.35, 11.01, 9.03], [8.04, 10.73, 4.86], [4.29, 9.63, 7.37], [9.38, 6.58, 2.19], [9.77, 0.93, 10.82], [8.21, 9.97, 0.24], [5.04, 3.08, 7.23], [8.51, 2.65, 1.05], [3.68, 3.12, 3.8], [7.57, 4.85, 1.75], [4.69, 8.74, 4.93], [2.99, 2.41, 6.02], [1.25, 1.76, 4.38], [5.46, 2.07, 4.95], [10.12, 1.27, 5.57], [2.8, 4.39, 7.38], [6.2, 6.57, 5.25], [1.51, 7.38, 10.42], [9.57, 10.22, 6.81], [10.45, 10.39, 1.31], [2.58, 8.8, 5.88], [0.56, 3.06, 6.88], [3.5, 10.24, 1.58], [8.12, 5.79, 6.76], [5.66, 5.63, 7.48], [2.92, 2.32, 10.99], [6.93, 3.78, 10.78], [5.62, 9.27, 0.54], [2.7, 8.88, 3.27], [4.29, 4.74, 5.54], [9.99, 10.74, 3.7], [2.01, 6.82, 2.32], [2.25, 8.46, 8.25], [4.97, 7.77, 2.7], [10.67, 5.53, 6.12], [10.64, 3.48, 4.47], [0.68, 9.93, 4.9], [5.98, 10.45, 9.33], [10.02, 8.19, 0.51], [7.13, 1.01, 11.06], [5.59, 6.1, 0.9], [3.14, 1.38, 2.18], [9.39, 4.7, 11.06], [0.04, 8.4, 2.7], [0.12, 5.73, 3.62], [1.98, 6.37, 6.38], [0.58, 6.53, 8.21], [0.25, 5.87, 0.96], [10.13, 6.67, 9.92], [6.8, 4.01, 5.75], [4.53, 0.81, 7.32], [7.49, 7.59, 0.77], [10.09, 1.36, 8.01], [0.33, 8.46, 6.77], [1.42, 9.25, 0.86], [8.54, 9.07, 2.48]], "Si": [[7.2, 6.82, 3.05], [4.85, 0.67, 0.34], [1.1, 7.58, 4.6], [1.26, 10.83, 2.78], [9.89, 4.17, 2.31], [1.78, 4.29, 5.03], [3.89, 5.34, 2.49], [4.19, 7.24, 6.79], [8.49, 0.45, 2.01], [7.11, 3.81, 8.17], [3.47, 7.99, 0.8], [5.79, 10.74, 5.55]], "Zr": [[8.09, 2.49, 3.86], [5.93, 10.99, 2.75], [4.87, 7.78, 9.49], [1.65, 3.71, 2.14], [7.48, 6.11, 9.61], [1.16, 4.28, 9.66], [6.85, 8.62, 7.06], [3.04, 10.6, 9.81], [4.65, 4.35, 9.65], [9.37, 7.88, 4.9], [3.33, 0.1, 4.61], [10.82, 9.69, 9.48], [1.44, 0.17, 7.08], [5.33, 3.07, 1.58], [7.38, 1.3, 7.0]]}}, "density": {"method": "The volume that VASP's r²SCAN gave after the learned potential's quench.", "known_error": "Against 31 measured amorphous metals it was 3% high on average, and its root-mean-square error in a change was 9%.", "g_per_cm3": 7.13}}